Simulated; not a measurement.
{"formula": "GdAlO3", "space_group": "Pnma", "property": "the elastic constants, and the bulk, shear and Young's moduli, in HSE06+D3", "method": {"name": "small strains in HSE06, starting from the crystal as relaxed in HSE06+D3", "program": "dft", "run_in": "HSE06+D3", "as_run": ["The DFT code strained the relaxed crystal in HSE06+D3. Its stresses aren't corrected for its coarse k-mesh, since r²SCAN may not hold this insulator's state."], "in_general": "The crystal is relaxed in HSE06, with D3 dispersion if its ground state is in HSE06+D3 or has layers, chains or molecules, and strained slightly along each independent direction, in its magnetic order. Each cell's atoms are relaxed on a coarse k-mesh, and r²SCAN's change of stress on a fine one corrects for that, except in magnetic, correlated or nearly gapless insulators. The moduli are Hill's means at 0 K. The DFT code relaxes the crystal and each strained cell's atoms, and gives the stresses. Our own scripts combine them and fit the constants."}, "notes": ["The DFT code strained the relaxed crystal in HSE06+D3. Its stresses aren't corrected for its coarse k-mesh, since r²SCAN may not hold this insulator's state."], "structure": {"cell": {"a": 5.249, "b": 7.368, "c": 5.199}, "sites": [["Gd", "4c", 0.0386, 0.25, 0.4914], ["Al", "4a", 0, 0, 0], ["O", "4c", 0.4862, 0.25, 0.573], ["O", "8d", 0.2152, 0.5387, 0.7156]], "relaxed_in": "HSE06+D3", "starting_structure": "a measured one from the Crystallography Open Database"}, "values": {"bulk_modulus_in_HSE06+D3_in_GPa": 214, "shear_modulus_in_HSE06+D3_in_GPa": 131, "Young's_modulus_in_HSE06+D3_in_GPa": 327}, "notes_on_the_results": {"notes": ["Elastic constants in GPa (atoms relaxed under strains of about 1%, x along a and y in the plane of a and b): C₁₁ = 321, C₁₂ = 125, C₁₃ = 131, C₂₂ = 372, C₂₃ = 160, C₃₃ = 416, C₄₄ = 156, C₅₅ = 113, C₆₆ = 167.", "A polycrystal, by Hill's mean: bulk modulus 214 GPa, shear modulus 131 GPa, Young's modulus 327 GPa, Poisson's ratio 0.25."]}, "run_times": {"this_calculation": ["HSE06+D3 relaxation in a fixed cell for the elastic constants, 7 runs (20 atoms, 3×3×3 k-mesh, spin-polarised): from 2.3 min (2 steps) to 8.1 min (5 steps) on 16 vCPUs, summing to 40 min."]}}